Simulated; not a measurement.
{"formula": "NaBS2O8", "space_group": "P2/c", "property": "Seebeck coefficient against doping and temperature", "of": {"carriers": "holes"}, "method": {"name": "Boltzmann equation at a constant relaxation time, on HSE06's bands with spin–orbit coupling, as our own script fitted them to its levels and r²SCAN's", "program": "The DFT code and BoltzTraP2 26.3.1", "known_error": "In our only tests with gaps over 1 eV in r²SCAN, on three oxides and TiCoSb, whose gaps reach 2.2 eV, it fell short of all 14 measured coefficients, typically by a third."}, "notes": ["BoltzTraP2 interpolated the bands from 89 k-points that symmetry leaves distinct, and misses further points near the edges by about 1 meV.", "Each mass is that of one parabolic band with as many holes and the same conductivity or Seebeck coefficient.", "The values without an axis are for grains of all orientations side by side. In so low a symmetry the axes are the conductivity's principal ones, which are found anew at each doping and temperature.", "While one sign of carrier conducts, the coefficient depends on how the relaxation time changes with energy, and not on its length. The second set of values has scattering in proportion to the density of states, which in doped crystals missed measurements by more, nearly always falling short, and sometimes had the wrong sign.", "Doping only moves the Fermi level in the static crystal's bands, which is crude at 10²¹ per cm³. Phonon drag and polarons are left out, and whether the crystal can be so doped or so heated isn't calculated.", "The remaining notes are on the crystal's structure and ground state.", "The gap in r²SCAN is typically 20 to 30% too narrow, by our tests."], "caution": "Some of these results are doubtful; see the notes after them.", "structure": {"cell": {"a": 5.513, "b": 7.535, "c": 7.77, "beta": 108.78}, "sites": [["Na", "2e", 0, 0.066, 0.25], ["B", "2f", 0.5, 0.5457, 0.25], ["S", "4g", 0.3685, 0.2746, 0.0051], ["O", "4g", 0.1628, 0.1535, 0.9927], ["O", "4g", 0.3224, 0.4422, 0.1038], ["O", "4g", 0.3257, 0.3406, 0.8111], ["O", "4g", 0.3747, 0.2121, 0.4131]], "relaxed_in": "r²SCAN", "starting_structure": "a calculated one from the Materials Project"}, "values": {"net_doping_per_cm3": [1e+18, 1e+19, 1e+20, 1e+21], "seebeck_coefficient_microvolt_per_K": {"300 K": [668, 470, 274, 100], "600 K": [757, 558, 361, 171], "900 K": [807, 609, 411, 217]}, "seebeck_coefficient_with_scattering_by_density_of_states_microvolt_per_K": {"300 K": [606, 408, 214, 36], "600 K": [696, 498, 300, 109], "900 K": [754, 556, 358, 164]}, "seebeck_coefficient_by_axis_microvolt_per_K": {"best conducting": {"300 K": [674, 475, 280, 111], "600 K": [763, 564, 367, 176], "900 K": [809, 611, 413, 218]}, "second": {"300 K": [670, 472, 276, 94], "600 K": [746, 547, 349, 156], "900 K": [795, 597, 398, 204]}, "third": {"300 K": [653, 455, 258, 82], "600 K": [761, 562, 366, 184], "900 K": [821, 623, 425, 234]}}, "conductivity_over_relaxation_time_1e18_per_ohm_m_s": {"300 K": [0.0052, 0.052, 0.51, 3.7], "600 K": [0.0029, 0.029, 0.28, 2.4], "900 K": [0.0019, 0.019, 0.18, 1.7]}, "conductivity_over_relaxation_time_by_axis_1e18_per_ohm_m_s": {"best conducting": {"300 K": [0.0069, 0.069, 0.67, 5.2], "600 K": [0.0041, 0.041, 0.4, 3.4], "900 K": [0.0027, 0.027, 0.26, 2.4]}, "second": {"300 K": [0.0053, 0.053, 0.52, 3.9], "600 K": [0.0029, 0.029, 0.28, 2.3], "900 K": [0.0017, 0.017, 0.17, 1.5]}, "third": {"300 K": [0.0034, 0.034, 0.32, 2.0], "600 K": [0.0018, 0.018, 0.17, 1.4], "900 K": [0.0012, 0.012, 0.12, 1.1]}}, "fermi_level_below_the_valence_band_top_eV": {"300 K": [-0.14, -0.08, -0.02, 0.06], "600 K": [-0.35, -0.23, -0.11, 0.02], "900 K": [-0.59, -0.41, -0.23, -0.05]}, "conductivity_mass_in_electron_masses": {"300 K": [5.4, 5.4, 5.6, 7.6], "600 K": [9.7, 9.8, 10, 12], "900 K": [15, 15, 15, 17]}, "seebeck_mass_in_electron_masses": {"300 K": [3.9, 3.9, 3.8, 3.6], "600 K": [3.8, 3.8, 3.8, 3.7], "900 K": [3.8, 3.8, 3.8, 3.7]}, "highest_power_factor_over_relaxation_time_1e10_W_per_m_K2_s": {"300 K": 4.9, "600 K": 7.0, "900 K": 7.8}, "doping_at_that_power_factor_per_cm3": {"300 K": 3e+20, "600 K": 8e+20, "900 K": 1e+21}, "seebeck_coefficient_at_that_power_factor_microvolt_per_K": {"300 K": 175, "600 K": 186, "900 K": 217}, "gap_of_these_bands_eV": 8.24}, "ground_state": {"method": "r²SCAN", "program": "dft", "energy_above_hull_meV_per_atom": 0, "magnetic_order": "none"}, "notes_on_the_results": {"notes": ["The holes are so heavy that they may hop rather than move in bands, which the calculation assumes.", "The bands are r²SCAN's, corrected by a fit to HSE06's own levels at 39 k-points. Near the edges the fit misses a point that is left out of it by about 2 meV, on average.", "The bands have a gap of 8.24 eV, against a gap of 7.02 eV in r²SCAN with spin–orbit coupling.", "Within 0.3 eV of their top, the valence bands have maxima at Γ (one valley), at the zone-boundary point k = (0, 0.5, 0.5) (one valley, 0.13 eV lower), at the zone-boundary point k = (0, 0.5, 0) (one valley, 0.21 eV lower) and at the zone-boundary point k = (0, 0, 0.5) (one valley, 0.30 eV lower). Here k is in the reciprocal axes of the conventional cell. Valleys with a barrier of under 15 meV between them count as one.", "The highest power factor is sought among the dopings of 10¹⁷ to 10²¹ per cm³ that give the coefficient the carriers' own sign, and leave the Fermi level within 0.5 eV of the gap. At 900 K it is still rising at one of those limits."]}, "run_times": {"this_property": ["r²SCAN+SOC single point with band energies, 3 runs (24 atoms, 36 k-points): from 18 s (bands at 9 k-points) to 43 s (bands at 61 k-points) on 16 vCPUs (AMD EPYC), summing to 91 s.", "Gaussian-process model of a hybrid's correction to the bands, 3 runs: 1 s each on 4 vCPUs (AMD EPYC), summing to 3 s.", "HSE06+SOC single point with band energies, 3 runs (24 atoms, 20 k-points, light settings): from 69 s (bands at 9 k-points) to 83 s (bands at 12 k-points) on 32 vCPUs (AMD EPYC), summing to 3.7 min.", "BoltzTraP2, band interpolation and Boltzmann transport (24 atoms, 13 bands, 89 irreducible k-points): 5 s on 4 vCPUs (AMD EPYC).", "BoltzTraP2, band interpolation and search for valleys (24 atoms, 13 bands, 89 irreducible k-points): 2 s on 4 vCPUs (AMD EPYC).", "Together these used 2.4 vCPU-hours."]}}